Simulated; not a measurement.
{"material": "amorphous Mg₃₉Al₃₇Hf₂₄ oxide", "nominal_atomic_percent": {"Al": 15.26, "Hf": 9.9, "Mg": 16.08, "O": 58.76}, "how_its_cells_were_made": "The learned potential PET-MAD-S 1.6 cooled 6 melts of about 102 atoms (starting temperature 3600 to 4400 K) at 79 to 98 K/ps, with its pressure corrected to DFT's, to 45% of their starting temperature, and then to 300 K in a few ps. VASP, in r²SCAN+rVV10 without spin, then relaxed each glass's atoms and volume at 0 K. Springs kept the hot anions from pairing. So fast a quench leaves more disorder than a real glass has, and the composition may really crystallise or unmix.", "cell": "Number 6 of 6. One cell's values scatter about the glass's.", "atoms_in_the_cell": {"Al": 16, "Hf": 10, "Mg": 16, "O": 60}, "structure": {"method": "A learned potential's quench, last relaxed in r²SCAN+rVV10 by our DFT code.", "cubic_cell_side_angstrom": 10.584, "positions_angstrom": {"Al": [[4.59, 8.27, 1.31], [2.43, 1.22, 2.88], [0.31, 1.97, 7.93], [4.98, 4.45, 0.15], [2.58, 3.09, 9.71], [9.79, 7.92, 5.58], [8.49, 1.37, 6.63], [9.93, 7.72, 10.14], [2.06, 7.14, 6.44], [1.71, 9.34, 0.9], [8.35, 0.63, 2.38], [5.78, 10.39, 10.34], [9.91, 5.19, 3.81], [4.73, 8.43, 5.27], [2.07, 4.02, 7.27], [5.48, 0.13, 2.89]], "Hf": [[7.8, 3.88, 8.86], [8.28, 5.1, 1.31], [7.4, 6.34, 6.17], [8.47, 0.25, 9.41], [5.55, 5.57, 3.36], [9.23, 8.15, 2.43], [2.56, 6.67, 9.88], [3.67, 9.26, 8.36], [2.62, 4.32, 4.51], [5.51, 3.28, 6.0]], "Mg": [[5.33, 2.77, 2.51], [1.19, 4.24, 1.82], [10.1, 4.78, 6.46], [7.07, 8.76, 7.74], [4.66, 5.68, 7.86], [6.02, 0.22, 6.04], [6.22, 7.03, 9.98], [8.11, 2.9, 3.93], [2.76, 1.26, 6.32], [1.49, 9.47, 5.13], [5.12, 1.92, 8.72], [2.29, 6.8, 2.74], [0.3, 2.06, 4.62], [0.22, 1.44, 0.52], [0.32, 4.65, 9.59], [0.63, 9.56, 8.26]], "O": [[4.47, 5.79, 9.78], [8.64, 6.35, 3.03], [8.43, 5.09, 7.49], [10.43, 8.55, 4.04], [4.14, 1.21, 2.63], [4.24, 2.97, 10.14], [4.63, 4.43, 1.82], [6.93, 9.23, 9.66], [6.69, 1.27, 9.9], [9.16, 4.23, 10.26], [10.25, 1.21, 6.42], [5.96, 3.67, 7.98], [7.96, 9.53, 2.65], [8.19, 8.22, 6.21], [6.76, 1.36, 2.74], [2.21, 2.24, 8.18], [2.07, 5.85, 1.0], [2.29, 10.13, 7.22], [2.97, 8.11, 5.22], [5.15, 9.13, 6.91], [9.42, 1.45, 3.43], [0.04, 0.75, 9.18], [8.99, 0.69, 0.72], [9.7, 3.74, 4.84], [1.6, 0.4, 1.5], [6.72, 4.81, 10.43], [8.58, 7.05, 0.51], [1.91, 2.93, 3.1], [1.19, 3.11, 0.17], [7.22, 2.0, 5.59], [3.15, 7.2, 7.83], [0.62, 8.22, 6.59], [2.92, 8.44, 1.86], [1.96, 8.89, 9.75], [8.67, 2.15, 8.25], [7.61, 0.03, 7.33], [4.39, 0.2, 9.36], [0.13, 8.5, 1.05], [1.53, 5.48, 6.24], [7.05, 4.13, 2.63], [4.4, 8.16, 10.13], [3.65, 5.93, 3.82], [5.81, 7.09, 4.95], [1.08, 5.49, 3.58], [5.43, 9.81, 1.39], [0.26, 3.73, 7.85], [9.47, 9.0, 9.04], [5.65, 6.98, 1.85], [6.38, 6.8, 7.89], [6.7, 4.74, 5.15], [5.3, 9.87, 4.4], [9.85, 4.3, 2.2], [1.82, 2.95, 5.79], [3.82, 4.41, 6.57], [9.46, 6.22, 5.35], [1.93, 0.6, 4.46], [0.47, 6.6, 9.43], [4.56, 3.49, 4.23], [4.71, 1.53, 6.68], [2.33, 4.73, 8.95]]}}, "density": {"method": "The volume that VASP's r²SCAN+rVV10 gave after the learned potential's quench.", "known_error": "It was 4% from the measured density (root mean square) in 45 oxide glasses and dense films.", "g_per_cm3": 4.99}, "thermal_conductivity": {"method": "Calculated by the harmonic theory of Allen and Feldman, in r²SCAN+rVV10 without spin, by our plane-wave PAW DFT code. That relaxed the cell's atoms again at its volume, to 0.003 eV/Å, and found its force constants by perturbation theory, at 500 eV and Γ. They were interpolated to 4×4×4 wavevectors, with the long-ranged forces of the Born charges. A mode's diffusivity sums its couplings to the others by the heat flux, and we gave that sum's delta function a Gaussian's standard deviation of 1.3 meV, which is four spacings of the lower half of the modes. The modes have Bose–Einstein statistics, and the structure is frozen at every temperature. Anharmonicity, the long free paths of sound waves, any electrons' heat and a film's interfaces are left out.", "known_error": "It usually reads low, and it failed its check on films. For about 55 bulk oxide glasses at room temperature, it gave a median 0.8 of the measured value, and 0.65 to 1.1 for eight in ten. About a quarter of those were measured as diffusivities, which we multiplied by our own heat capacities. For 19 oxide and nitride films the median was 0.8 too, but that range was 0.5 to 1.6, and it predicted the changes between one laboratory's films no better than assuming none. In–Zn and In–Ga–Zn oxides read 0.45 to 0.75, and no oxide of Hf or Zr could be checked. Other temperatures are nearly unchecked, and the cold values can be much lower still, as Si₃N₄'s was at 100 K.", "at_300_k_w_per_m_k": 1.0, "along_x_y_and_z_at_300_k_w_per_m_k": [1.04, 0.979, 0.996], "by_temperature_w_per_m_k": {"100 K": 0.407, "150 K": 0.628, "200 K": 0.795, "250 K": 0.917, "300 K": 1.0, "400 K": 1.12, "500 K": 1.18, "600 K": 1.22}}, "dielectric_response": {"method": "Perturbation theory in r²SCAN+rVV10 by our DFT code, on a shifted 2×2×2 mesh, with the ions' part from the harmonic modes at Γ. One soft mode can dominate that part in a cell.", "known_error": "These weren't themselves checked against measurements. In 356 oxide cells both constants were a median 2% above those of a method in VASP, whose static constant erred by about 25% against measured oxides. That one was 1.6 to 1.8 times too high for five of nine films with much La or Zr, and only 0.4 to 0.6 of the four highest measured constants, those of Nb₂O₅, SrTa₂O₆, LaLuO₃ and a bismuth borate.", "electronic_dielectric_constant": 3.19, "static_dielectric_constant": 10.9, "mean_born_charges_e": {"Al": 2.7, "Hf": 4.43, "Mg": 2.07, "O": -2.01}}, "run_times": ["r²SCAN+rVV10 relaxation, perturbation theory with a field and Allen–Feldman sums in our DFT code (102 atoms): 474 s on 16 vCPUs (AMD EPYC)."]}